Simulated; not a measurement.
{"formula": "AgGaO2", "space_group": "R-3m", "property": "relaxed structure and ground state", "method": {"name": "PBE", "program": "dft", "in_general": "The crystal is relaxed with density functional theory in a plane-wave PAW code, using PBE, a GGA functional, with spin. DFT starts from a learned potential's guess (PET-MAD or PET-OMat) where that lies near the starting structure, and from the starting structure too where the guess goes far. A few collinear magnetic orders are tried wherever a moment survives, and the relaxation keeps the starting symmetry unless such an order lowers it. All this is at 0 K, for perfectly ordered crystals, without zero-point energy, spin–orbit coupling, a Hubbard U or long-range dispersion forces."}, "values": {"volume_Å3_per_atom": 12.48, "density_g_per_cm3": 6.97, "formation_energy_eV_per_atom": -1.218, "band_gap_eV": 0.56, "least_direct_gap_eV": 1.66, "magnetic_order": "none"}, "structure": {"cell": {"a": 3.034, "c": 18.78}, "sites": [["Ag", "3a", 0, 0, 0], ["Ga", "3b", 0, 0, 0.5], ["O", "6c", 0, 0, 0.1128]], "relaxed_in": "PBE", "starting_structure": "a calculated one from the Open Quantum Materials Database", "before_relaxation": {"space_group": "R-3m", "cell": {"a": 2.991, "c": 18.741}, "sites": [["Ag", "3a", 0, 0, 0], ["Ga", "3b", 0, 0, 0.5], ["O", "6c", 0, 0, 0.1125]]}}, "notes_on_the_results": {"notes": ["Relaxed AgGaO₂: space group R-3m, 4 atoms in the primitive cell, 12.48 Å³ per atom, 6.97 g/cm³", "Neighbours: Ag has 2 O at 2.12 Å (180° apart) and 6 Ag at 3.03 Å. Ga has 6 O at 2.02 Å [GaO₆ octahedron, angles 83 to 97°]. O has 3 Ga at 2.02 Å and 1 Ag at 2.12 Å. The shortest Ga–Ga distance is 3.03 Å and Ag–Ga 3.59 Å.", "Formation energy: −1.218 eV per atom, from fcc Ag (space group Fm-3m), α-Ga (space group Cmce) and O₂ molecules.", "Magnetism: no moments. No lower state came from starting with parallel or opposed spins.", "Band gap (PBE): 0.56 eV, indirect, from the zone-boundary point k = (0, 0.5, 1) to Γ. The least direct gap is 1.66 eV, at Γ. Here k is in the reciprocal axes of the conventional cell."]}, "run_times": {"this_calculation": ["PBE single point, 4 runs: from 5 s (4 atoms, 256 k-points, spin-polarised) to 8 s (8 atoms, 128 k-points, spin-polarised, light settings) on 4 vCPUs (Intel Xeon), summing to 25 s.", "PBE relaxation (4 atoms, 400 k-points, 6 steps): 7 s on 4 vCPUs (Intel Xeon).", "PBE single point with band energies, 2 runs (4 atoms, 400 k-points): 3 s (bands at 10 k-points) and 8 s (bands at 267 k-points) on 4 vCPUs.", "Together these used 2.9 vCPU-minutes."]}}